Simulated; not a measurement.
{"formula": "Cu2InAlTe4", "space_group": "I-42m", "property": "spin–orbit splittings at the band edges", "method": {"name": "r²SCAN with spin–orbit coupling", "program": "dft", "known_error": "In our tests on 11 semiconductors with no atom heavier than tellurium, r²SCAN's split-off energies were typically 5% under the measured ones (in Carrier and Wei, arXiv:cond-mat/0403409), while its gaps are usually too narrow, and its spin splittings have had only one test against measurement (Sakano et al., arXiv:1205.3005)."}, "notes": ["The bands, and so the gap, were made self-consistent with spin–orbit coupling, with no atom moved.", "Coordinates of k are in the reciprocal axes of the conventional cell.", "The remaining notes are on the crystal's structure and ground state.", "r²SCAN+rVV10 puts Cu's and Ag's filled d levels too high, so such a compound's gap is typically 0.6 to 1.1 eV too narrow, and can close.", "With spin–orbit coupling a gap in r²SCAN+rVV10 is usually too narrow, so it needn't be nearer the real one than the gap without."], "caution": "Some of these results are doubtful; see the notes after them.", "values": {"r²SCAN_gap_without_the_coupling_eV": 0.66, "r²SCAN_gap_with_the_coupling_eV": 0.5, "valence_top_at": "Γ", "conduction_bottom_at": "near k = (0.51, 0.49, 0)", "valence_split_off_energy_eV": 0.48, "valence_spin_splitting_meV": 0, "valence_spin_splitting_coefficient_α_eV_Å": "under 0.05", "conduction_spin_splitting_meV": 15, "conduction_spin_splitting_coefficient_α_eV_Å": 0.48}, "structure": {"cell": {"a": 6.1, "c": 12.196}, "sites": [["Cu", "4d", 0, 0.5, 0.25], ["In", "2a", 0, 0, 0], ["Al", "2b", 0, 0, 0.5], ["Te", "8i", 0.2372, 0.2372, 0.3638]], "relaxed_in": "r²SCAN+rVV10", "starting_structure": "a calculated one from the Alexandria database"}, "ground_state": {"method": "r²SCAN+rVV10", "program": "dft", "energy_above_hull_meV_per_atom": 3, "magnetic_order": "none"}, "notes_on_the_results": {"notes": ["r²SCAN's gap with the coupling, 0.50 eV, is well under HSE06's with spin–orbit coupling, 0.97, which can make the spin splittings many times too large.", "Without the coupling, the valence edge at Γ has three levels within 37 meV. With it, the second pair of levels there lies 16 meV lower than the first, and the third 493 meV lower. That fits one threefold level which the crystal field has split, with a split-off energy of 484 meV, though the levels' orbitals weren't examined.", "Without the coupling, the conduction edge isn't a threefold level that lies clear of the other bands, so it gets no split-off energy.", "Spins at the valence edge: the band's two branches lie within 1 meV of each other. Near Γ they have no splitting that is linear in k, or one with a coefficient under 0.05 eV Å.", "Spins at the conduction edge: the band's two branches lie 15 meV apart. The edge lies 0.015 Å⁻¹ from the zone-boundary point k = (0.5, 0.5, 0), where time reversal makes them meet, and 3.3 meV lower than the band there. Near that point they part by 2αk, with a linear coefficient α of 0.48 eV Å across [0 0 1] and next to nothing along it. The spins circle round the point at right angles to k, in Rashba's pattern. Their component along any one axis makes up at most 50% of their squared length, with each direction of k weighted by its splitting squared. By the same measure, Rashba's pattern makes up 100%."]}, "run_times": {"this_property": ["r²SCAN single point, 2 runs (8 atoms): 8 s (75 k-points) and 18 s (200 k-points) on 4 vCPUs (AMD EPYC).", "r²SCAN single point with band energies, 2 runs (8 atoms, 5×5×5 k-mesh): 15 s (bands at 7 k-points) and 38 s (bands at 70 k-points) on 4 vCPUs (AMD EPYC).", "r²SCAN+SOC single point with band energies (8 atoms, 75 k-points, with a search for the band edges over many further k-points): 1.7 min on 16 vCPUs (AMD EPYC).", "Together these used 33 vCPU-minutes."]}}